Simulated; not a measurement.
{"formula": "MgTiNi2Sb2", "space_group": "I-42d", "property": "relaxed structure and formation energy", "method": {"name": "r²SCAN", "program": "dft", "known_error": "On compounds other than oxides and halides in our tests, it missed measured formation enthalpies by 0.06 eV per atom and volumes by 1.6% on average. Its competing phases and elements may have used one too. Put on one zero, their energies agreed within 0.13 meV per atom in nine of ten, but about one magnetic run in fifty ended in another state."}, "notes": ["A learned potential took the relaxation's first steps, and DFT finished it. No distortion of lower symmetry was looked for, except any that an order of spins or orbitals brings, so the crystal may be unstable against one.", "The values with spin–orbit coupling rest on a further run, with no atom moved. All the others leave it out.", "The hull is built from a list of measured and predicted phases of these elements, in the same method. Most of those were relaxed by a learned potential and then loosely by DFT, which in a few left the potential's cell as it was.", "In our tests the cohesive energies of 22 transition metals missed by 0.4 eV per atom on average, and a compound carries its elements' errors in proportion.", "Our list of phases has no other structure of this formula, so none was compared."], "caution": "Some of these results are doubtful; see the notes after them.", "structure": {"cell": {"a": 5.952, "c": 11.931}, "sites": [["Mg", "4a", 0, 0, 0], ["Ti", "4b", 0, 0, 0.5], ["Ni", "8d", 0.2689, 0.25, 0.125], ["Sb", "8c", 0, 0, 0.2468]], "relaxed_in": "r²SCAN", "before_relaxation": {"source": "a calculated one from the Open Quantum Materials Database", "space_group": "I-42d", "cell": {"a": 5.982, "c": 11.996}, "sites": [["Mg", "4a", 0, 0, 0], ["Ti", "4b", 0, 0, 0.5], ["Ni", "8d", 0.2681, 0.25, 0.125], ["Sb", "8c", 0, 0, 0.247]]}}, "values": {"formation_energy_eV_per_atom": -0.621, "energy_above_hull_meV_per_atom": 0, "cohesive_energy_eV_per_atom": 4.09, "band_gap_eV": 0.44, "gap_is_direct": true, "least_direct_gap_eV": 0.44, "density_g_per_cm3": 6.81, "volume_Å3_per_atom": 17.61, "magnetic_order": "none", "formation_energy_with_spin_orbit_eV_per_atom": -0.618, "band_gap_with_spin_orbit_eV": 0.44, "least_direct_gap_with_spin_orbit_eV": 0.44, "dimensions_of_bonding": 3, "is_polar": false, "nearest_neighbours_Å": {"Ti–Ni": 2.52, "Ni–Sb": 2.54, "Mg–Ni": 2.65}, "neighbours": {"Mg": "4 Ni at 2.65 Å and 6 Sb (2 at 2.94 and 4 at 2.98 Å)", "Ti": "4 Ni at 2.52 Å and 6 Sb (4 at 2.98 and 2 at 3.02 Å)", "Ni": "2 Ti at 2.52 Å, 4 Sb (2 at 2.54 and 2 at 2.62 Å) and 2 Mg at 2.65 Å", "Sb": "4 Ni (2 at 2.54 and 2 at 2.62 Å), 3 Mg (1 at 2.94 and 2 at 2.98 Å) and 3 Ti (2 at 2.98 and 1 at 3.02 Å)"}, "lowest_mixture_of_other_formulas": [{"formula": "Ti3Ni4Sb4", "space_group": "I-42m", "share_of_atoms": 0.539, "formation_energy_eV_per_atom": -0.629, "structure_is_from": "OQMD"}, {"formula": "MgNiSb", "space_group": "F-43m", "share_of_atoms": 0.235, "formation_energy_eV_per_atom": -0.439, "structure_is_from": "the Materials Project"}, {"formula": "Mg3Sb2", "space_group": "Ia-3", "share_of_atoms": 0.147, "formation_energy_eV_per_atom": -0.517, "structure_is_from": "the Materials Project"}, {"formula": "TiNi3", "space_group": "P6_3/mmc", "share_of_atoms": 0.078, "formation_energy_eV_per_atom": -0.465, "structure_is_from": "the Materials Project"}], "energy_above_that_mixture_meV_per_atom": -66}, "measured": ["Measured on MgTi(NiSb)2 (alloy, F-43m): band gap 0.22 eV (thermal activation of electrical conductivity)."], "notes_on_the_results": {"notes": ["With a gap as narrow as this crystal's, r²SCAN can put the wrong valley lowest, as it does in Ge.", "The formation energy is relative to hcp Mg, ω-Ti (lower in r²SCAN than its usual form), ferromagnetic fcc Ni and rhombohedral Sb.", "The Mg₃Sb₂ in the mixture lies 21 meV per atom below its usual form, which is in space group P-3m1 (COD 1539534).", "The relaxed crystal is itself among the listed phases, one from OQMD.", "No moments survive from a start with parallel spins.", "The band gap is direct, at Γ.", "Without spin–orbit coupling, a narrow gap in r²SCAN of a compound of Sb, Te, Hg or Tl can be too wide as well as too narrow."]}, "run_times": {"relaxation_and_ground_state": ["The learned potential PET-OMat, first guess at the structure, which DFT may not use (12 atoms): 9 s on 4 vCPUs (AMD EPYC).", "r²SCAN single point, 4 runs (12 atoms): from 12 s (75 k-points) to 28 s (256 k-points) on 4 vCPUs (AMD EPYC), summing to 83 s.", "r²SCAN relaxation (12 atoms, 5×5×5 k-mesh, 5 steps): 39 s on 4 vCPUs (AMD EPYC).", "r²SCAN single point with band energies, 2 runs (12 atoms, 147 k-points): 20 s (bands at 3 k-points) and 38 s (bands at 70 k-points) on 4 vCPUs (AMD EPYC).", "r²SCAN+SOC single point with band energies (12 atoms, 75 k-points, bands at 10 k-points): 20 s on 16 vCPUs (AMD EPYC).", "Together these used 18 vCPU-minutes."]}}